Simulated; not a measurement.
{"formula": "Ba5Ga6H2", "space_group": "P-3c1", "property": "elastic stiffness", "method": {"name": "r²SCAN, from the stresses under strains of about 1% with the atoms relaxed, at 0 K", "program": "dft", "known_error": "In our tests of r²SCAN on semiconductors and insulators without moments, the bulk modulus was typically 6% from the measured one (167 crystals), and the shear modulus 4%, mostly too high (57)."}, "notes": ["The constants are the independent ones, in Voigt's notation, with x along a and y in the plane of a and b.", "The first three moduli are a polycrystal's, as Hill's means of Reuss's and Voigt's bounds, and they give the sound speeds and the Debye temperature. The hydrostatic bulk modulus is a single crystal's, in the limit of zero pressure. The minimum conductivity is Cahill's estimate of what vibrations alone would carry in the same solid fully disordered, at high temperature, and isn't the crystal's.", "An elastically stable crystal can still have unstable vibrations."], "structure": {"cell": {"a": 7.78, "c": 14.472}, "sites": [["Ba", "4d", "1/3", "2/3", 0.018], ["Ba", "6f", 0.3528, 0, 0.25], ["Ga", "12g", 0.0167, 0.2066, 0.9237], ["H", "4d", "1/3", "2/3", 0.2034]], "relaxed_in": "r²SCAN", "starting_structure": "a calculated one from the Materials Project"}, "values": {"bulk_modulus_GPa": 30.4, "shear_modulus_GPa": 16.3, "young_modulus_GPa": 41.4, "poisson_ratio": 0.27, "elastically_stable": true, "elastic_constants_GPa": {"C11": 59.5, "C12": 26.2, "C13": 13.1, "C33": 52.9, "C44": 13.4, "C14": -1.3}, "density_g_per_cm3": 4.85, "hydrostatic_bulk_modulus_GPa": 30.1, "bulk_modulus_bounds_GPa": [30.1, 30.7], "shear_modulus_bounds_GPa": [15.9, 16.6], "universal_anisotropy_index": 0.26, "bulk_over_shear_modulus": 1.87, "young_moduli_along_x_y_z_GPa": [46.6, 46.6, 48.9], "linear_compressibilities_along_x_y_z_per_TPa": [9.5, 9.5, 14.2], "longitudinal_sound_speed_km_per_s": 3.28, "transverse_sound_speed_km_per_s": 1.83, "mean_sound_speed_km_per_s": 2.04, "debye_temperature_K": 197, "minimum_lattice_thermal_conductivity_W_per_m_K": 0.41}, "ground_state": {"method": "r²SCAN", "program": "dft", "energy_above_hull_meV_per_atom": 0, "magnetic_order": "none"}, "notes_on_the_results": {"notes": ["The remaining notes are on the crystal's structure and ground state.", "The crystal's relaxation began in space group P3c1 with 26 atoms in the primitive cell, and ended within 0.03 Å of the higher symmetry of space group P-3c1.", "At its size, the gap in r²SCAN is typically 20 to 40% too narrow, by our tests, and can be under half the real one."]}, "run_times": {"this_property": ["r²SCAN relaxation in a fixed cell for the elastic constants, 5 runs (26 atoms, 81 k-points): from 18 s (1 step) to 1.7 min (3 steps) on 16 vCPUs, summing to 5.7 min."]}}